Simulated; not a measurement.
{"formula": "BaPtOsO6", "space_group": "P312", "property": "band gap", "method": {"name": "HSE06, without phonons or spin–orbit coupling", "program": "dft", "known_error": "In our one test on a magnet of a 4d or 5d metal HSE06's gap was about 2 eV wider than the measured one, and in 44 magnetic insulators of 3d metals it missed by 0.7 eV on average."}, "notes": ["The least direct gap is taken within one spin.", "HSE06 with spin–orbit coupling isn't set up here for magnets.", "Spin–orbit coupling, which is left out, may change this gap.", "The remaining notes are on the crystal's structure and ground state.", "Without a U, r²SCAN can turn an insulating oxide or halide with moments into a metal.", "The magnetic orders were compared without spin–orbit coupling, which is strong on Os, and can change which is lowest.", "r²SCAN can give a metal moments that are too large, or that the real one lacks, and can choose the wrong order."], "caution": "Some of these results are doubtful; see the notes after them.", "structure": {"cell": {"a": 5.296, "c": 5.659}, "sites": [["Ba", "1a", 0, 0, 0], ["Pt", "1d", "1/3", "2/3", 0.5], ["Os", "1f", "2/3", "1/3", 0.5], ["O", "6l", 0.3863, 0.0104, 0.3117]], "relaxed_in": "r²SCAN", "starting_structure": "a calculated one from the Alexandria database"}, "values": {"band_gap_eV": 0.83, "gap_type": "indirect", "valence_top_at": "M", "conduction_bottom_at": "Γ", "least_direct_gap_eV": 0.9, "least_direct_gap_at": "M", "band_gap_with_spin_orbit_eV": null}, "ground_state": {"method": "r²SCAN", "program": "dft", "energy_above_hull_meV_per_atom": 29, "band_gap_eV": 0.0, "band_gap_with_spin_orbit_eV": 0.0, "magnetic_order": "ferromagnetic", "kind_of_order_is_decided_in_this_method": false}, "notes_on_the_results": {"notes": ["Both edges belong to the majority spin.", "HSE06 can hold up moments and open a false gap in a compound of a 4d or 5d metal that is really a metal, as many ruthenates and molybdates are.", "The structure was relaxed as a metal's, since r²SCAN leaves it no gap.", "The remaining notes are on the crystal's structure and ground state.", "The magnetic order is undecided, since the lowest states are too close to rank with confidence.", "A distortion to a lower symmetry strains the crystal by up to 1.3% and shifts atoms by up to 0.04 Å, which is averaged out in the structure that is given."]}, "run_times": {"this_property": ["HSE06 single point with band energies, 3 runs (9 atoms, 5×5×5 k-mesh, spin-polarised): from 73 s to 2.2 min (both of those: bands at 10 k-points) on 16 vCPUs (Intel Xeon), summing to 4.8 min.", "PBEsol+U single point, 6 runs (9 atoms, 3×3×3 k-mesh, spin-polarised): 8 to 11 s each on 4 vCPUs (Intel Xeon), summing to 56 s.", "PBEsol+U search for the lowest filling of the orbitals (9 atoms, 3×3×3 k-mesh, spin-polarised, light settings): 33 s on 4 vCPUs (Intel Xeon).", "Together these used 83 vCPU-minutes."]}}